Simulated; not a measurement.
{"formula": "La6Co2Ga", "space_group": "Immm", "property": "optical response and colour of a metal", "method": {"name": "r²SCAN", "program": "dft", "known_error": "In our tests on 21 metals, its reflectance near 633 nm missed the measured one by 4 percentage points in the median, but by 19 to 28 in copper, TiN and AuAl₂, and in an earlier test by 38 in VN."}, "notes": ["The spectrum is that of independent particles, without local fields or spin–orbit coupling. The free electrons' damping isn't calculated, but taken as 0.1 eV. The transitions between bands are smeared by 0.1 eV, and their lifetimes, which would smooth peaks and dips, are left out.", "A reflectance is a flat surface's at normal incidence, and the colour is that of its mirror reflection in daylight. They and ε are means over polarisations. The film is free-standing and has that mean ε, and the sunlight is AM1.5G. The sphere is far smaller than the wavelength, and a value for a range is a mean over photon energy.", "r²SCAN misplaces the f levels of La, so the transitions from or to them are unreliable.", "The lowest plasmon is taken as the first energy at which ε₁ rises through zero with an ε₂ under 2, or under 5 if that zero is sharp. The strongest peak of energy loss can lie far higher. Over 8 eV ε₁ often grazes zero, so the plasmon can be many eV wide, and another zero could have counted. Its energy hasn't been tested against measurement.", "The remaining notes are on the crystal's structure and ground state.", "r²SCAN puts the magnetic metals Cr, Fe and Co too low in energy beside many of their compounds, so one that has been made can seem unstable, most of all where that element is among its competing phases."], "values": {"unscreened_plasma_energy_of_free_electrons_eV": 1.89, "least_unscreened_plasma_energy_over_polarisations_eV": 1.69, "polarisation_of_plasmon_and_onset": "along a", "lowest_plasmon_eV": 10.68, "interband_onset_eV": null, "reflectance_percent": {"450 nm": 59, "550 nm": 59, "633 nm": 60, "650 nm": 61}, "permittivity_at_633_nm": {"ε1": -5.2, "ε2": 23}, "interband_ε2": {"0.5 eV": 73, "0.75 eV": 61, "1 eV": 51, "1.25 eV": 40, "1.5 eV": 32, "2 eV": 23, "3 eV": 15, "5 eV": 5.4}, "plasmonic_quality_−ε1/ε2_at_633_nm": 0.22, "colour_CIELAB": {"L*": 81, "a*": 1, "b*": 0, "C*": 1}, "sunlight_absorbed_by_an_opaque_piece_percent": 38, "daylight_through_a_10_nm_film_percent": 20, "width_of_hyperbolic_range_eV": 0.0, "absorption_of_a_small_sphere_in_water_um2_per_um3": {"400 to 700 nm": 14, "700 to 1350 nm": 4.2}, "mean_interband_ε2_from_800_to_2500_nm": 50}, "structure": {"cell": {"a": 9.28, "b": 10.3, "c": 10.533}, "sites": [["La", "8l", 0, 0.3029, 0.2239], ["La", "8m", 0.1868, 0, 0.1644], ["La", "8n", 0.2996, 0.3316, 0], ["Co", "4g", 0, 0.2324, 0], ["Co", "4i", 0, 0, 0.3471], ["Ga", "2b", 0, 0.5, 0.5], ["Ga", "2d", 0.5, 0, 0.5]], "relaxed_in": "r²SCAN", "starting_structure": "a calculated one from the Alexandria database"}, "ground_state": {"method": "r²SCAN", "program": "dft", "energy_above_hull_meV_per_atom": 38, "magnetic_order": "none"}, "notes_on_the_results": {"notes": ["The free electrons' plasma energy is 1.89 eV (2.1 along a, 1.9 along b and 1.7 along c). The plasmon is given for light polarised along a, where the crystal conducts best. That polarisation's ε₁ first rises through zero at 0.38 eV, but with an ε₂ of 97 that is too damped to count as a plasmon. The lowest zero that is sharp, or has little loss, is the plasmon at 10.68 eV.", "For light polarised along a, the ε₂ of the transitions between bands is already over 1 at 0.3 eV, the lowest energy that is looked at, so no onset is given. A clear window, in which it stays under 1 just above the plasmon, is looked for only where the plasmon lies under 5 eV.", "At 633 nm, by axis, ε is −6.8 + 23i along a, −0.12 + 21i along b and −8.5 + 26i along c. Depending on the polarisation, it reflects 62% along a, 55% along b and 65% along c, a contrast of 10 points.", "The absorption of a small sphere of it in water has no strong, clear peak between 0.5 and 5 eV, but rises to 100 μm² per μm³ by 5 eV. The sphere's plasmon needs ε₁ near −3.5 and a small ε₂.", "From 0.79 eV to 1.14 eV, ε₁ is negative for one polarisation and positive for another, and that is the widest of several such stretches. But to count as hyperbolic it has to be larger in size than ε₂ in both, and no such range is 0.05 eV wide. Within that stretch it comes nearest at 1.06 eV, where ε is −3.5 + 47i along a, −2.8 + 37i along b and 4.6 + 60i along c."]}, "run_times": {"this_property": ["r²SCAN single point with independent-particle optics (18 atoms, 5×5×5 k-mesh, 416 bands, k·p interpolation between the k-points): 2.5 min on 16 vCPUs (AMD EPYC)."]}}